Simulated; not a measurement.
{"formula": "Zn2MoO4(TeO3)", "space_group": "P2_1", "property": "surface energy and band edges", "of": {"face": "(0 1 1)", "terminations": ["Te (out of OTe), with O at 0.50 Å beneath it as cut", "O, with O (out of OTe) at 0.39 Å and O at 0.53 Å beneath it as cut"]}, "method": {"name": "r²SCAN on a slab", "program": "dft"}, "notes": ["The cut isn't flat, but goes round some atoms.", "The cut breaks 7.0 Zn–O (1.97 to 2.17 Å) bonds per nm², for the two new faces together.", "The slab's two sides differ, so its energy and stress are their means, and any pair of numbers is in the order of the terminations.", "The slab is bare and stoichiometric. A learned potential (PET-OMat) chose its cut.", "The values leave out spin–orbit coupling.", "The remaining notes are on the crystal's structure and ground state.", "In a wide-gap oxide of Ti, V, Nb, Ta, Mo or W, the gap in r²SCAN is typically 0 to 15% below the measured edge of absorption, by our tests."], "caution": "Some of these results are doubtful; see the notes after them.", "structure": {"cell": {"a": 5.163, "b": 8.43, "c": 7.267, "beta": 99.53}, "sites": [["Zn", "2a", 0.0233, 0, 0.2616], ["Zn", "2a", 0.4476, 0.176, 0.9859], ["Mo", "2a", 0.4227, 0.67, 0.4832], ["Te", "2a", 0.0141, 0.8886, 0.8574], ["O", "2a", 0.1882, 0.346, 0.954], ["O", "2a", 0.2057, 0.6972, 0.8689], ["O", "2a", 0.2212, 0.5204, 0.5522], ["O", "2a", 0.2454, 0.8484, 0.4473], ["O", "2a", 0.2522, 0.9891, 0.0487], ["O", "2a", 0.2872, 0.1935, 0.3453], ["O", "2a", 0.4966, 0.1096, 0.7337]], "relaxed_in": "r²SCAN", "starting_structure": "a measured one from the Crystallography Open Database", "slab": {"atoms": 66, "thickness_A": 16.4, "surface_cell": {"a": 5.16, "b": 11.13, "gamma": 96.2}}}, "values": {"mean_surface_energy_J_per_m2": null, "ionisation_energy_eV": null, "electron_affinity_eV": null}, "ground_state": {"method": "r²SCAN", "program": "dft", "energy_above_hull_meV_per_atom": 0, "magnetic_order": "none"}, "notes_on_the_results": {"notes": ["As cut, the slab has an electric field inside, from a polar cut or from charge that passes between its sides, and it wasn't relaxed. Another termination of this face needn't have one. Such a field tilts a slab's levels, and makes its energy depend on its thickness. So its figures are unreliable, and none is given as a value."], "on_the_method": {"known_error": "None applies, since it gives no value."}}, "run_times": {"this_property": ["The learned potential PET-OMat, first guess at the structure, which DFT may not use (22 atoms): 16 s on 4 vCPUs (AMD EPYC).", "The learned potential PET-OMat, screening and relaxations of candidate slabs, 4 runs (at most 128 atoms): from 2.4 min (1 face) to 10 min (13 faces) on 16 vCPUs, summing to 21 min.", "r²SCAN relaxation in a fixed cell, 6 runs (cell with vacuum): from 30 s (44 atoms, 8 k-points, 7 steps) to 1.7 min (110 atoms, 4 k-points, 9 steps) on 16 vCPUs (AMD EPYC), summing to 5.7 min.", "r²SCAN single point, 17 runs: from 10 s (44 atoms, 18 k-points) to 11 min (132 atoms, 48 k-points, cell with vacuum) on 16 vCPUs (AMD EPYC), summing to 26 min.", "r²SCAN single point, 3 runs (22 atoms): from 25 s (63 k-points) to 27 s (40 k-points) on 4 vCPUs (AMD EPYC), summing to 77 s.", "r²SCAN single point with band energies, 3 runs (cell with vacuum): from 74 s (66 atoms, 12 k-points, bands at 29 k-points) to 2.2 min (110 atoms, 9 k-points, bands at 14 k-points) on 16 vCPUs (AMD EPYC), summing to 5.5 min.", "r²SCAN single point with band energies, 2 runs (22 atoms, bands at 1 k-point): 15 s (20 k-points) and 16 s (24 k-points) on 4 vCPUs (AMD EPYC).", "HSE06 single point with band energies (22 atoms, 20 k-points, bands at 1 k-point): 61 s on 16 vCPUs (Intel Xeon).", "HSE06 single point, 3 runs (cell with vacuum): from 70 s (44 atoms, 6 k-points) to 1.9 min (66 atoms, 4 k-points) on 16 vCPUs (AMD EPYC), summing to 4.7 min.", "Together these used 17 vCPU-hours.", "These runs were for 5 cuts of its faces together."]}}